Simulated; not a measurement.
{"formula": "RhAu5", "space_group": "Cm", "property": "Mössbauer parameters", "of": {"nucleus": "197Au"}, "method": {"name": "r²SCAN", "program": "dft", "known_error": "Those of linear gold(I) were 11 to 38% too small, and those of square-planar gold(III) up to 1.9 mm/s off, most of all where the measured one is near zero. These runs use the DFT code's usual PAW data, as the ground state did."}, "notes": ["The hyperfine field rests on the calculated magnetic order, leaves out its orbital and dipolar parts, which can be as large, and isn't given as a value. It has hardly been tested at this nucleus, and may be several times off.", "Spin–orbit coupling is left out, which can move the gradients at and beside Au. In our tests it moved some heavy elements' by next to nothing, and Bi's in Bi₂Se₃ by over half.", "The gradients are those of the magnetic state, whose order, uneven filling of the orbitals or slight distortion can give a site a gradient or an asymmetry that the structure's symmetry forbids.", "A range runs over a site's atoms, which the magnetic state makes differ.", "The remaining notes are on the crystal's structure and ground state.", "The magnetic orders were compared without spin–orbit coupling, which is strong on Rh, and can change which is lowest.", "r²SCAN can give a metal moments that are too large, or that the real one lacks, and can choose the wrong order."], "caution": "Some of these results are doubtful; see the notes after them.", "structure": {"cell": {"a": 10.943, "b": 2.822, "c": 6.888, "beta": 106.81}, "sites": [["Rh", "2a", 0, 0, 0], ["Au", "2a", 0.0526, 0, 0.6091], ["Au", "2a", 0.3359, 0, 0.6737], ["Au", "2a", 0.3903, 0, 0.2658], ["Au", "2a", 0.6657, 0, 0.3296], ["Au", "2a", 0.7152, 0, 0.9423]], "relaxed_in": "r²SCAN", "starting_structure": "a calculated one from the Alexandria database"}, "values": {"sites": {"Au1": {"isomer_shift_mm_per_s": null, "quadrupole_splitting_mm_per_s": 0.29, "Vzz_1e21_V_per_m2": 2.59, "asymmetry": {"from": 0.51, "to": 0.53}, "Vzz_axis": "towards a neighbouring Au", "contact_hyperfine_field_T": null}, "Au2": {"isomer_shift_mm_per_s": null, "quadrupole_splitting_mm_per_s": {"from": 0.35, "to": 0.37}, "Vzz_1e21_V_per_m2": {"from": 3.25, "to": 3.52}, "asymmetry": 0.07, "contact_hyperfine_field_T": null}, "Au3": {"isomer_shift_mm_per_s": null, "quadrupole_splitting_mm_per_s": -0.21, "Vzz_1e21_V_per_m2": {"from": -1.96, "to": -1.86}, "asymmetry": 0.55, "Vzz_axis": "along b (towards a neighbouring Au)", "contact_hyperfine_field_T": null}, "Au4": {"isomer_shift_mm_per_s": null, "quadrupole_splitting_mm_per_s": {"from": 0.35, "to": 0.37}, "Vzz_1e21_V_per_m2": {"from": 3.28, "to": 3.5}, "asymmetry": {"from": 0.04, "to": 0.11}, "Vzz_axis": "at 90° to its shortest bond (to Au)", "contact_hyperfine_field_T": null}, "Au5": {"isomer_shift_mm_per_s": null, "quadrupole_splitting_mm_per_s": -0.35, "Vzz_1e21_V_per_m2": -3.18, "asymmetry": {"from": 0.53, "to": 0.61}, "Vzz_axis": "towards a neighbouring Rh", "contact_hyperfine_field_T": null}}}, "ground_state": {"method": "r²SCAN", "program": "dft", "energy_above_hull_meV_per_atom": 89, "magnetic_order": "antiferromagnetic", "kind_of_order_is_decided_in_this_method": false}, "notes_on_the_results": {"notes": ["The parameters are for atoms at rest. Velocities are for the γ ray of 77.3 keV. The splitting has the sign of eQVzz, for the ground level's tabulated quadrupole moment Q of +547 mb (Stone, IAEA, INDC(NDS)-0833, 2021). A site's number counts its element's sites in the structure's order.", "At Au1 the isomer shift comes out as −0.88 to −0.86 mm/s.", "At Au1, a coarser mesh of k-points changes the quadrupole splitting by 0.04 mm/s.", "At Au1 the calculation gives a contact hyperfine field of size 9.6 to 17.6 T.", "At Au2 the isomer shift comes out as −0.19 mm/s.", "At Au2, a coarser mesh of k-points changes the quadrupole splitting by 0.04 mm/s.", "At Au2 the calculation gives a contact hyperfine field of size 19.4 to 28.1 T.", "At Au3 the isomer shift comes out as −0.32 to −0.31 mm/s.", "At Au3, a coarser mesh of k-points changes the quadrupole splitting by 0.02 mm/s.", "At Au3 the calculation gives a contact hyperfine field of size 12.4 to 18.9 T.", "At Au4 the isomer shift comes out as −0.19 mm/s.", "At Au4, a coarser mesh of k-points changes the quadrupole splitting by 0.03 mm/s.", "At Au4 the calculation gives a contact hyperfine field of size 13.4 to 27.7 T.", "At Au5 the isomer shift comes out as −0.42 mm/s.", "At Au5, a coarser mesh of k-points changes the quadrupole splitting by 0.03 mm/s.", "At Au5 the calculation gives a contact hyperfine field of size 7.8 to 9.7 T.", "By Löwdin's projections in the DFT code, Au2's d orbitals hold 9.75 electrons, and dxy + dx²−y² − (dxz + dyz)/2 − dz² is −0.04, with z along the axis of Vzz; Au4's d orbitals hold 9.75 electrons, and dxy + dx²−y² − (dxz + dyz)/2 − dz² is −0.03, with z along the axis of Vzz; Au5's d orbitals hold 9.74 electrons, and dxy + dx²−y² − (dxz + dyz)/2 − dz² is +0.01, with z along the axis of Vzz. These counts move charge from anions to cations, so they compare only between sites with like neighbours, and to about 0.03 electron. A positive imbalance makes Vzz more positive, but uneven p orbitals, which aren't counted, often outweigh it.", "The isomer shift is against a source in Pt, from the density at the nucleus by a straight line that is fitted to the measured shifts of 12 sites. It misses those by nearly a fifth of their range, so the shift isn't given as a value.", "The remaining notes are on the crystal's structure and ground state.", "The magnetic order is undecided, since the lowest states are too close to rank with confidence."]}, "run_times": {"this_property": ["r²SCAN single point with electric field gradients (24 atoms, 576 k-points, spin-polarised): 3.1 min on 60 vCPUs (Intel Xeon).", "r²SCAN single point with electric field gradients on a coarser k-mesh as a check (24 atoms, 250 k-points, spin-polarised): 14 min on 16 vCPUs (Intel Xeon).", "r²SCAN single point (24 atoms, 250 k-points, spin-polarised): 15 min on 16 vCPUs (Intel Xeon).", "Together these used 11 vCPU-hours."]}}